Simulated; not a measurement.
{"formula": "Sn3SbSe2", "space_group": "Pnma", "property": "Bader charges", "method": {"name": "r²SCAN+rVV10, with Bader's analysis of the density", "program": "our DFT code", "known_error": "In our tests on over 100 crystals, our DFT code's and VASP's mean charges of an element differed by 0.01 e in the median, and by about 0.3 e at most, in perchlorates, where our DFT code's match a calculation with all the electrons."}, "notes": ["Sites are numbered by element in the order of the structure's list, and are given only where an element's atoms differ by 0.05 e or more.", "A Bader charge is not an oxidation state: in a salt it's usually smaller, and in an alloy it also counts how the atoms share the space.", "Our own script averages the atoms' charges, and gives any maximum of the density on a bond between two like atoms of a non-metal or metalloid to those atoms.", "Electrons between the atoms, as in an electride, count as an atom's unless the density has a maximum there.", "The values leave out spin–orbit coupling."], "values": {"mean_charges_e": {"Sn": 0.72, "Sb": -0.42, "Se": -0.87}, "charges_of_unlike_sites_e": {"Sn1": 0.56, "Sn2": 0.76, "Sn3": 0.84}, "mean_basin_volumes_Å3": {"Sn": 24.8, "Sb": 32.4, "Se": 30.6}}, "structure": {"cell": {"a": 8.787, "b": 5.915, "c": 12.928}, "sites": [["Sn", "4c", 0.0826, 0.25, 0.0897], ["Sn", "4c", 0.1049, 0.25, 0.7435], ["Sn", "4c", 0.1106, 0.25, 0.4193], ["Sb", "4c", 0.3624, 0.25, 0.5839], ["Se", "4c", 0.3724, 0.25, 0.2548], ["Se", "4c", 0.3889, 0.25, 0.9143]], "relaxed_in": "r²SCAN+rVV10", "starting_structure": "a calculated one from the Alexandria database"}, "ground_state": {"method": "r²SCAN+rVV10", "program": "our DFT code", "energy_above_hull_meV_per_atom": 55, "magnetic_order": "none"}, "run_times": {"this_property": ["Our DFT code, r²SCAN+rVV10 single point with Bader charges (24 atoms, 140 k-points): 65 s on 16 vCPUs (Intel Xeon)."]}}